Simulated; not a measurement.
{"formula": "LaRhAu", "space_group": "P2_1/c", "property": "plasma frequency and Fermi velocity", "method": {"name": "r²SCAN", "program": "The DFT code and BoltzTraP2 26.3.1", "known_error": "In our tests on 28 metals, its plasma frequencies missed the measured ones by 13% in the median and were mostly too high, most of all in the magnets Fe and FeSn, at 1.7 and 2.6 times the measured."}, "notes": ["BoltzTraP2 interpolated the bands from 1640 irreducible k-points. The sums over the Fermi surface are at 300 K, without spin–orbit coupling. The plasma frequency is Drude's, unscreened. All electrons are taken to have one mean free path λ, which isn't calculated. Correlations that make electrons heavier are left out."], "structure": {"cell": {"a": 6.74, "b": 5.28, "c": 7.854, "beta": 109.46}, "sites": [["La", "4e", 0.1923, 0.0878, 0.3812], ["Rh", "4e", 0.1713, 0.6421, 0.5262], ["Au", "4e", 0.4337, 0.5779, 0.3076]], "relaxed_in": "r²SCAN", "starting_structure": "a calculated one from the Alexandria database"}, "values": {"plasma_frequency_eV": 2.43, "rms_fermi_velocity_1e5_m_per_s": 3.47, "resistivity_times_mean_free_path_1e-16_ohm_m2": 31.1, "lowest_plasma_frequency_eV": 2.0, "highest_plasma_frequency_eV": 2.76, "resistivity_times_mean_free_path_along_best_axis_1e-16_ohm_m2": 24.7, "resistivity_times_mean_free_path_along_worst_axis_1e-16_ohm_m2": 40.4}, "ground_state": {"method": "r²SCAN", "program": "dft", "energy_above_hull_meV_per_atom": 63, "magnetic_order": "none"}, "notes_on_the_results": {"notes": ["The plasma frequency is 2.76 eV along b, 2.47 at 2° from c and 2.00 at 2° from the normal to the bc plane, with a root mean square of 2.43. On their own k-mesh, these sums have 0.41 states per eV and atom at the Fermi level.", "The resistivity times λ is 24.7 × 10⁻¹⁶ Ω m² along b, 32.1 at 3° from c and 40.4 at 3° from the normal to the bc plane, with a harmonic mean of 31.1."]}, "run_times": {"this_property": ["r²SCAN single point with band energies, 8 runs (12 atoms, 180 k-points): from 17 s (bands at 88 k-points) to 72 s (bands at 228 k-points) on 16 vCPUs, summing to 4.6 min.", "BoltzTraP2, band interpolation and Boltzmann transport, 4 runs (12 atoms, 6 bands): from 2 s (88 irreducible k-points) to 12 s (1,640 irreducible k-points) on 4 vCPUs (Intel Xeon), summing to 20 s.", "Together these used 75 vCPU-minutes."]}}